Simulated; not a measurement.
{"material": "amorphous Hf₀.₉Sm₀.₁O₁.₉₅ on 4H-SiC", "family": "amorphous insulators on GaN and silicon carbide", "design": {"channel": "4H-SiC", "host": "Hf", "guest": "Sm", "share": 0.1, "nitrogen": 0}, "what": "one cell of amorphous Hf₀.₉Sm₀.₁O₁.₉₅", "formula": "Hf32Sm4O70", "method": "Quenched from the melt with the learned potential PET-MAD, which also gave the vibrations, and relaxed with its cell in r²SCAN (our DFT code). The gap with vibrations is from one snapshot, so its difference from the gap at rest is noisy. A gap is at Γ. It passes over one filled level for every 20 anions, and up to as many empty ones that are spread over fewer than ten atoms. The optical permittivity is from r²SCAN in VASP.", "check_against_measurements": {"summary": "Barriers for holes were compared with 18 photoemission values from three groups, mostly of simple oxides on GaN. A change of insulator within one group's values was 0.63 eV off, against 1.03 eV for predicting no change, but among the metal oxides alone it was hardly better than predicting no change. Barriers for electrons failed the same check (1.6 eV off, no better than no change), and oxynitrides, the interface's own dipole and the other properties are unchecked.", "properties": {"barrier for holes": {"bar": "missed, with an error in a change of 0.63 eV, where 0.5 was allowed and predicting no change gives 1.03", "least_change_taken_as_resolved": "0.65 eV"}}, "failed": {"barrier for electrons": "an error in a change of 1.63 eV, against a bar of 0.50 and 1.60 for predicting no change"}}, "known_limit": "Against 12 measured cases on GaN and SiC, ten of this method's conduction edges were within about 0.8 eV, as often high as low. MgO's was about 3 eV too low, and that of an oxide of Al and Ti 1.5 eV too high. So a change in the barrier for electrons between insulators was no better than predicting none. Where our DFT code holds a lanthanide's 4f shell in the core, it uses pslibrary's PAW files with an added f projector. That projector was set by agreement with VASP, so a repeat in VASP isn't wholly independent.", "caveats": ["The learned potential treated Sm as Y. DFT has Sm with its 4f shell in the core, so the edges leave out any 4f levels.", "By our own rule, a cell is partly crystallised if its cations' strongest Bragg peak is over half a perfect crystal's. Glassy ones have 0.15 to 0.4 of it, and some lie between.", "The hybrid's gaps of these glasses can miss those of real films by about 2 eV either way. Silica's is 9.9 eV against a measured 8.9 (Afanas'ev and Stesmans, 2000), and MgO's barriers on GaN are 2.3 eV for holes and 0.1 for electrons, against a measured 1.2 and 2.8 (Supardan and colleagues, 2019)."], "quench_ps": 14.1, "partly_crystallised": false, "density_g_cm3": 8.558, "optical_permittivity_zz": 3.986, "gap_ev": {"r2scan": 4.391, "hse06": 5.425, "dielectric_dependent_pbe0": 6.18, "dielectric_dependent_pbe0_with_vibrations": 6.208}, "cations": {"Hf": {"anions_around": 6.156, "median_bond_angstrom": 2.09}, "Sm": {"anions_around": 7.5, "median_bond_angstrom": 2.453}}, "largest_force_left_ev_angstrom": 0.05, "structure_from_learned_potential": {"lattice_angstrom": [[11.264, 0.0, 0.0], [0.0, 11.264, 0.0], [0.0, 0.0, 11.264]], "sites_fractional": [["O", 0.3593, 0.8068, 0.1866], ["Sm", 0.4264, 0.9476, 0.309], ["O", 0.3083, 0.4635, 0.5172], ["O", 0.9341, 0.0076, 0.3675], ["Hf", 0.5952, 0.5202, 0.2767], ["Hf", 0.8887, 0.7273, 0.5062], ["Hf", 0.179, 0.3001, 0.5092], ["Hf", 0.6849, 0.4412, 0.0113], ["Hf", 0.6672, 0.4552, 0.5665], ["Hf", 0.7713, 0.9978, 0.4489], ["O", 0.2733, 0.2939, 0.6706], ["O", 0.1942, 0.7483, 0.6566], ["O", 0.7566, 0.4981, 0.8543], ["O", 0.7174, 0.1771, 0.4705], ["O", 0.7328, 0.9995, 0.9289], ["O", 0.0324, 0.8436, 0.5137], ["O", 0.9027, 0.0955, 0.0784], ["Hf", 0.392, 0.4394, 0.6834], ["O", 0.0678, 0.4472, 0.4986], ["O", 0.6973, 0.7057, 0.9492], ["O", 0.5495, 0.3454, 0.2242], ["O", 0.2713, 0.2664, 0.3702], ["O", 0.5728, 0.5624, 0.4576], ["Hf", 0.171, 0.3444, 0.8177], ["O", 0.8463, 0.2921, 0.2566], ["O", 0.995, 0.2488, 0.4214], ["O", 0.9722, 0.5017, 0.264], ["O", 0.4492, 0.7981, 0.4557], ["O", 0.6777, 0.2664, 0.9992], ["O", 0.3165, 0.6421, 0.0528], ["O", 0.9025, 0.3631, 0.9985], ["O", 0.8271, 0.8173, 0.124], ["Hf", 0.5386, 0.152, 0.5337], ["Hf", 0.7339, 0.9645, 0.107], ["Hf", 0.0731, 0.8886, 0.332], ["O", 0.006, 0.3565, 0.7467], ["O", 0.6578, 0.6783, 0.2326], ["O", 0.7497, 0.0745, 0.255], ["O", 0.6066, 0.0451, 0.666], ["Hf", 0.0329, 0.4421, 0.1041], ["O", 0.9322, 0.611, 0.0759], ["Hf", 0.4081, 0.6294, 0.4628], ["O", 0.1908, 0.997, 0.0042], ["O", 0.3181, 0.2983, 0.0959], ["O", 0.1021, 0.046, 0.2198], ["O", 0.9329, 0.761, 0.3325], ["O", 0.702, 0.3965, 0.3914], ["Hf", 0.6406, 0.6459, 0.7871], ["Hf", 0.1967, 0.1503, 0.1009], ["O", 0.3913, 0.629, 0.6427], ["Sm", 0.5101, 0.7359, 0.0569], ["Hf", 0.0497, 0.7727, 0.7609], ["Hf", 0.6796, 0.2403, 0.3015], ["O", 0.8379, 0.0325, 0.6143], ["O", 0.2311, 0.6592, 0.4131], ["Hf", 0.3412, 0.7453, 0.7895], ["Hf", 0.8385, 0.2072, 0.9624], ["O", 0.9075, 0.1258, 0.8176], ["Hf", 0.2368, 0.828, 0.0367], ["O", 0.8653, 0.8212, 0.7697], ["O", 0.3989, 0.0452, 0.5363], ["Hf", 0.7479, 0.9547, 0.7545], ["Sm", 0.2147, 0.9639, 0.5814], ["O", 0.7609, 0.5998, 0.6467], ["O", 0.9938, 0.6311, 0.6294], ["O", 0.1186, 0.1466, 0.5856], ["Hf", 0.2543, 0.6498, 0.2336], ["Hf", 0.8401, 0.6478, 0.2304], ["O", 0.8347, 0.3831, 0.591], ["O", 0.7443, 0.4868, 0.1666], ["Hf", 0.3312, 0.466, 0.0253], ["O", 0.8277, 0.5814, 0.4152], ["O", 0.4198, 0.5746, 0.2836], ["Hf", 0.3944, 0.2534, 0.253], ["Hf", 0.8993, 0.5048, 0.7372], ["O", 0.1321, 0.7782, 0.1898], ["Hf", 0.958, 0.1499, 0.2576], ["Hf", 0.5185, 0.8955, 0.5909], ["Hf", 0.1676, 0.5844, 0.5725], ["O", 0.0716, 0.2688, 0.1618], ["O", 0.5236, 0.5076, 0.0537], ["O", 0.5151, 0.1626, 0.3498], ["O", 0.5763, 0.913, 0.1433], ["Hf", 0.8755, 0.737, 0.9643], ["O", 0.3745, 0.8873, 0.694], ["O", 0.1532, 0.4454, 0.9644], ["Hf", 0.0492, 0.0281, 0.8914], ["O", 0.4803, 0.6552, 0.8599], ["O", 0.3855, 0.8443, 0.944], ["O", 0.1991, 0.4938, 0.1761], ["O", 0.3445, 0.0941, 0.1933], ["Hf", 0.9038, 0.4096, 0.3964], ["O", 0.9683, 0.6281, 0.8487], ["O", 0.0019, 0.8642, 0.9465], ["O", 0.3573, 0.4005, 0.8609], ["O", 0.2063, 0.5072, 0.7259], ["O", 0.754, 0.8345, 0.5156], ["O", 0.0993, 0.9522, 0.7479], ["O", 0.6234, 0.8179, 0.7221], ["Sm", 0.9348, 0.1984, 0.6214], ["O", 0.1853, 0.7457, 0.8826], ["O", 0.5921, 0.9769, 0.4389], ["O", 0.1334, 0.1939, 0.9211], ["O", 0.5237, 0.3244, 0.5806], ["O", 0.5673, 0.492, 0.7138], ["O", 0.2326, 0.9271, 0.3923]]}, "structure_after_r2scan": {"lattice_angstrom": [[11.215, -0.088, -0.036], [-0.088, 11.315, -0.082], [-0.036, -0.082, 11.368]], "sites_fractional": [["O", 0.3576, 0.8054, 0.1851], ["Sm", 0.432, 0.9486, 0.3108], ["O", 0.3074, 0.4625, 0.517], ["O", 0.9356, 0.0084, 0.3583], ["Hf", 0.5941, 0.5154, 0.2722], ["Hf", 0.8987, 0.7271, 0.4962], ["Hf", 0.1768, 0.3037, 0.5063], ["Hf", 0.6918, 0.4368, 0.0082], ["Hf", 0.6657, 0.4608, 0.5632], ["Hf", 0.7737, 0.9926, 0.4456], ["O", 0.2706, 0.2967, 0.6686], ["O", 0.1918, 0.7519, 0.6582], ["O", 0.7549, 0.499, 0.8509], ["O", 0.7258, 0.1768, 0.4783], ["O", 0.7293, 0.0062, 0.9394], ["O", 0.0369, 0.8492, 0.5044], ["O", 0.8911, 0.0978, 0.0894], ["Hf", 0.3904, 0.4422, 0.6836], ["O", 0.0661, 0.4509, 0.4997], ["O", 0.7016, 0.7103, 0.9458], ["O", 0.5527, 0.3375, 0.2252], ["O", 0.2658, 0.2642, 0.3679], ["O", 0.5709, 0.56, 0.4522], ["Hf", 0.1681, 0.3438, 0.8144], ["O", 0.8445, 0.2857, 0.2605], ["O", 0.0015, 0.2532, 0.4169], ["O", 0.9717, 0.4956, 0.2598], ["O", 0.4505, 0.7991, 0.4653], ["O", 0.6677, 0.2657, 0.988], ["O", 0.3149, 0.6389, 0.0509], ["O", 0.8887, 0.3565, 0.0023], ["O", 0.8295, 0.8158, 0.1278], ["Hf", 0.5455, 0.154, 0.5445], ["Hf", 0.7357, 0.9621, 0.1142], ["Hf", 0.0754, 0.8909, 0.3238], ["O", 0.0003, 0.358, 0.7501], ["O", 0.6609, 0.6728, 0.2324], ["O", 0.7357, 0.0673, 0.2638], ["O", 0.6096, 0.0518, 0.6801], ["Hf", 0.0305, 0.439, 0.0998], ["O", 0.9301, 0.6059, 0.0724], ["Hf", 0.4091, 0.6308, 0.4607], ["O", 0.1966, 0.9991, 0.9989], ["O", 0.3201, 0.3006, 0.1008], ["O", 0.1059, 0.0476, 0.2126], ["O", 0.9479, 0.7509, 0.326], ["O", 0.7026, 0.3953, 0.3924], ["Hf", 0.6439, 0.6512, 0.7848], ["Hf", 0.2015, 0.1513, 0.0963], ["O", 0.3826, 0.6302, 0.6386], ["Sm", 0.5121, 0.7301, 0.0594], ["Hf", 0.049, 0.7714, 0.7644], ["Hf", 0.6792, 0.2356, 0.3101], ["O", 0.8357, 0.0195, 0.6131], ["O", 0.2319, 0.6577, 0.4115], ["Hf", 0.3399, 0.7445, 0.7913], ["Hf", 0.8252, 0.1962, 0.9652], ["O", 0.8977, 0.1159, 0.8202], ["Hf", 0.2345, 0.8287, 0.0348], ["O", 0.8667, 0.829, 0.7829], ["O", 0.403, 0.0486, 0.5484], ["Hf", 0.7514, 0.9621, 0.7624], ["Sm", 0.2118, 0.9652, 0.5815], ["O", 0.7615, 0.6035, 0.6462], ["O", 0.9945, 0.6359, 0.6292], ["O", 0.1134, 0.1509, 0.5846], ["Hf", 0.2533, 0.6504, 0.2316], ["Hf", 0.8423, 0.6427, 0.2276], ["O", 0.833, 0.3896, 0.5892], ["O", 0.7446, 0.4818, 0.1674], ["Hf", 0.3311, 0.4641, 0.025], ["O", 0.8307, 0.5799, 0.4108], ["O", 0.4197, 0.5777, 0.2802], ["Hf", 0.3949, 0.2515, 0.2575], ["Hf", 0.897, 0.5074, 0.734], ["O", 0.1332, 0.7786, 0.1849], ["Hf", 0.9674, 0.155, 0.2582], ["Hf", 0.5154, 0.9019, 0.6009], ["Hf", 0.1703, 0.5867, 0.574], ["O", 0.0723, 0.2679, 0.1536], ["O", 0.5271, 0.5034, 0.0565], ["O", 0.5117, 0.1663, 0.3633], ["O", 0.5775, 0.9098, 0.1491], ["Hf", 0.879, 0.7387, 0.9683], ["O", 0.3741, 0.8879, 0.7023], ["O", 0.1507, 0.4408, 0.9625], ["Hf", 0.0484, 0.0271, 0.8924], ["O", 0.4821, 0.6573, 0.8553], ["O", 0.3839, 0.8422, 0.9445], ["O", 0.1953, 0.4953, 0.1721], ["O", 0.3488, 0.0963, 0.1904], ["Hf", 0.9034, 0.4109, 0.3944], ["O", 0.9647, 0.6306, 0.8481], ["O", 0.01, 0.8643, 0.9557], ["O", 0.3555, 0.4038, 0.8594], ["O", 0.2043, 0.5085, 0.7254], ["O", 0.7614, 0.8254, 0.4879], ["O", 0.095, 0.9514, 0.7508], ["O", 0.6304, 0.8218, 0.7173], ["Sm", 0.9249, 0.1994, 0.619], ["O", 0.184, 0.742, 0.8827], ["O", 0.5943, 0.9813, 0.4543], ["O", 0.1334, 0.1926, 0.9168], ["O", 0.5268, 0.3267, 0.584], ["O", 0.5646, 0.5024, 0.7068], ["O", 0.235, 0.9306, 0.3856]]}, "run_times": ["r²SCAN and HSE06 on the channel's crystal in our DFT code (8 atoms): 8 s on 16 vCPUs (Intel Xeon).", "melt, quench and vibrations of the glass with PET-MAD, 6 runs (106 atoms): 2,158 to 2,263 s each on 4 vCPUs (AMD EPYC).", "r²SCAN relaxation of the glass in our DFT code, 6 runs (106 atoms): 263 to 581 s each on 16 vCPUs (Intel Xeon).", "levels of the glass in our DFT code, once with HSE06 and twice with dielectric-dependent PBE0, 6 runs (106 atoms): 691 to 991 s each on 16 vCPUs (Intel Xeon).", "melt and quench of the insulator on the channel with PET-MAD, 10 runs (286 atoms): 1,383 to 1,623 s each on 16 vCPUs (AMD EPYC).", "r²SCAN relaxation of the stack in our DFT code, 10 runs (382 atoms): 334 to 851 s each on 16 vCPUs (Intel Xeon)."]}